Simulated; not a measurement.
{"formula": "Zn3Al2S6", "space_group": "R3", "property": "Seebeck coefficient against doping and temperature", "of": {"carriers": "electrons"}, "method": {"name": "Boltzmann equation at a constant relaxation time, on r²SCAN's bands with spin–orbit coupling", "program": "The DFT code and BoltzTraP2 26.3.1", "known_error": "In our only tests with gaps over 1 eV in r²SCAN, on three oxides and TiCoSb, whose gaps reach 2.2 eV, it fell short of all 14 measured coefficients, typically by a third."}, "notes": ["BoltzTraP2 interpolated the bands from 154 k-points that symmetry leaves distinct, and misses further points near the edges by about 1 meV.", "Each mass is that of one parabolic band with as many electrons and the same conductivity or Seebeck coefficient.", "The values without an axis are for grains of all orientations side by side.", "While one sign of carrier conducts, the coefficient depends on how the relaxation time changes with energy, and not on its length. The second set of values has scattering in proportion to the density of states, which in doped crystals missed measurements by more, nearly always falling short, and sometimes had the wrong sign.", "Doping only moves the Fermi level in the static crystal's bands, which is crude at 10²¹ per cm³. Phonon drag and polarons are left out, and whether the crystal can be so doped or so heated isn't calculated.", "The remaining notes are on the crystal's structure and ground state.", "The gap in r²SCAN is typically 20 to 30% too narrow, by our tests."], "caution": "Some of these results are doubtful; see the notes after them.", "values": {"net_doping_per_cm3": [1e+18, 1e+19, 1e+20, 1e+21], "seebeck_coefficient_microvolt_per_K": {"300 K": [-314, -137, -40, null], "600 K": [-409, -220, -103, null], "900 K": [-491, -300, -167, null]}, "seebeck_coefficient_with_scattering_by_density_of_states_microvolt_per_K": {"300 K": [-265, -98, -9, null], "600 K": [-352, -165, -20, null], "900 K": [-406, -213, -48, null]}, "seebeck_coefficient_by_axis_microvolt_per_K": {"a": {"300 K": [-314, -137, -40, null], "600 K": [-409, -220, -102, null], "900 K": [-490, -300, -166, null]}, "c": {"300 K": [-315, -137, -41, null], "600 K": [-409, -220, -105, null], "900 K": [-491, -301, -168, null]}}, "conductivity_over_relaxation_time_1e18_per_ohm_m_s": {"300 K": [0.11, 1.1, 9.1, null], "600 K": [0.1, 1.0, 8.7, null], "900 K": [0.094, 0.92, 7.9, null]}, "conductivity_over_relaxation_time_by_axis_1e18_per_ohm_m_s": {"a": {"300 K": [0.11, 1.1, 9.2, null], "600 K": [0.1, 1.0, 8.7, null], "900 K": [0.095, 0.93, 7.9, null]}, "c": {"300 K": [0.11, 1.1, 9.0, null], "600 K": [0.1, 1.0, 8.6, null], "900 K": [0.093, 0.92, 7.9, null]}}, "fermi_level_above_the_conduction_band_bottom_eV": {"300 K": [-0.03, 0.06, 0.28, null], "600 K": [-0.11, 0.02, 0.25, null], "900 K": [-0.23, -0.04, 0.21, null]}, "conductivity_mass_in_electron_masses": {"300 K": [0.26, 0.26, 0.31, null], "600 K": [0.27, 0.28, 0.32, null], "900 K": [0.3, 0.31, 0.36, null]}, "seebeck_mass_in_electron_masses": {"300 K": [0.25, 0.25, 0.29, null], "600 K": [0.26, 0.26, 0.4, null], "900 K": [0.33, 0.34, 0.51, null]}, "highest_power_factor_over_relaxation_time_1e10_W_per_m_K2_s": {"300 K": 12, "600 K": 32, "900 K": 48}, "doping_at_that_power_factor_per_cm3": {"300 K": 5e+20, "600 K": 6e+20, "900 K": 7e+20}, "seebeck_coefficient_at_that_power_factor_microvolt_per_K": {"300 K": -57, "600 K": -90, "900 K": -114}, "with_a_coefficient_of_at_least_100_microvolt_per_K": {"highest_power_factor_over_relaxation_time_1e10_W_per_m_K2_s": {"300 K": 2.0, "600 K": 30}, "doping_at_that_power_factor_per_cm3": {"300 K": 1e+19, "600 K": 4e+20}, "seebeck_coefficient_at_that_power_factor_microvolt_per_K": {"300 K": -129, "600 K": -101}}, "gap_of_these_bands_eV": 3.16}, "structure": {"cell": {"a": 6.558, "c": 18.353}, "sites": [["Zn", "9b", 0.005, 0.3172, 0], ["Al", "3a", 0, 0, 0.1653], ["Al", "3a", 0, 0, 0.5019], ["S", "3a", 0, 0, 0.2898], ["S", "3a", 0, 0, 0.6268], ["S", "3a", 0, 0, 0.9505], ["S", "9b", 0.0148, 0.3352, 0.1276]], "relaxed_in": "r²SCAN", "starting_structure": "a calculated one from the Materials Project"}, "ground_state": {"method": "r²SCAN", "program": "dft", "energy_above_hull_meV_per_atom": 25, "magnetic_order": "none"}, "notes_on_the_results": {"notes": ["The bands have a gap of 3.16 eV, against a gap of 3.16 eV without spin–orbit coupling.", "Within 0.3 eV of their bottom, the conduction bands have minima at Γ (one valley).", "A null Seebeck coefficient at one doping is where the Fermi level would lie over 0.5 eV beyond the gap, which wasn't calculated.", "The highest power factor is sought among the dopings of 10¹⁷ to 10²¹ per cm³ that give the coefficient the carriers' own sign, and leave the Fermi level within 0.5 eV of the gap. At 300 and 600 K its coefficient is under 100 μV/K in size, so the carriers' own conduction of heat would leave a poor thermoelectric."]}, "run_times": {"this_property": ["r²SCAN+SOC single point with band energies, 3 runs (11 atoms, 50 k-points): from 12 s (bands at 38 k-points) to 30 s (bands at 113 k-points) on 16 vCPUs, summing to 56 s.", "BoltzTraP2, band interpolation and Boltzmann transport (11 atoms, 16 bands, 154 irreducible k-points): 6 s on 4 vCPUs (AMD EPYC).", "BoltzTraP2, band interpolation and search for valleys (11 atoms, 16 bands, 154 irreducible k-points): 3 s on 4 vCPUs (AMD EPYC).", "Together these used 16 vCPU-minutes."]}}